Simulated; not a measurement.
{"formula": "Ca3Zn2Sn4", "space_group": "C2/m", "property": "optical response and colour of a metal", "method": {"name": "r²SCAN", "program": "dft", "known_error": "In our tests on 21 metals, its reflectance near 633 nm missed the measured one by 4 percentage points in the median, but by 19 to 28 in copper, TiN and AuAl₂, and in an earlier test by 38 in VN."}, "notes": ["The spectrum is that of independent particles, without local fields or spin–orbit coupling. The free electrons' damping isn't calculated, but taken as 0.1 eV. The transitions between bands are smeared by 0.1 eV, and their lifetimes, which would smooth peaks and dips, are left out.", "A reflectance is a flat surface's at normal incidence, and the colour is that of its mirror reflection in daylight. They and ε are means over polarisations. The film is free-standing and has that mean ε, and the sunlight is AM1.5G. The sphere is far smaller than the wavelength, and a value for a range is a mean over photon energy.", "The lowest plasmon is taken as the first energy at which ε₁ rises through zero with an ε₂ under 2, or under 5 if that zero is sharp. The strongest peak of energy loss can lie far higher. Over 8 eV ε₁ often grazes zero, so the plasmon can be many eV wide, and another zero could have counted. Its energy hasn't been tested against measurement."], "values": {"unscreened_plasma_energy_of_free_electrons_eV": 2.85, "least_unscreened_plasma_energy_over_polarisations_eV": 1.95, "polarisation_of_plasmon_and_onset": "in the direction in which the crystal conducts best", "lowest_plasmon_eV": 12.75, "interband_onset_eV": null, "reflectance_percent": {"450 nm": 58, "550 nm": 55, "633 nm": 53, "650 nm": 52}, "permittivity_at_633_nm": {"ε1": 12, "ε2": 25}, "interband_ε2": {"0.5 eV": 11, "0.75 eV": 10, "1 eV": 14, "1.25 eV": 19, "1.5 eV": 20, "2 eV": 25, "3 eV": 21, "5 eV": 5.8}, "colour_CIELAB": {"L*": 79, "a*": 0, "b*": -3, "C*": 3}, "sunlight_absorbed_by_an_opaque_piece_percent": 48, "daylight_through_a_10_nm_film_percent": 17, "width_of_hyperbolic_range_eV": 0.02, "absorption_of_a_small_sphere_in_water_um2_per_um3": {"400 to 700 nm": 9.5, "700 to 1350 nm": 3.2}, "mean_interband_ε2_from_800_to_2500_nm": 15}, "structure": {"cell": {"a": 12.044, "b": 4.501, "c": 8.779, "beta": 103.82}, "sites": [["Ca", "2a", 0, 0, 0], ["Ca", "4i", 0.3809, 0, 0.3026], ["Zn", "4i", 0.2925, 0, 0.6142], ["Sn", "4i", 0.0789, 0, 0.3886], ["Sn", "4i", 0.2979, 0, 0.9261]], "relaxed_in": "r²SCAN", "starting_structure": "a calculated one from the Alexandria database"}, "ground_state": {"method": "r²SCAN", "program": "dft", "energy_above_hull_meV_per_atom": 36, "magnetic_order": "none"}, "notes_on_the_results": {"notes": ["The free electrons' plasma energy is 2.85 eV (3.3 at 37° from c, 3.2 along b and 1.9 at 51° from a). The plasmon is given for light polarised in the direction in which the crystal conducts best. That polarisation's ε₁ first rises through zero at 0.53 eV, but with an ε₂ of 27 that is too damped to count as a plasmon. The lowest zero that is sharp, or has little loss, is the plasmon at 12.75 eV.", "Up to 8 eV, the mean ε₂ of the transitions between bands has a local peak of 25 at 2.2 eV. For light polarised in the direction in which the crystal conducts best, the ε₂ of the transitions between bands is already over 1 at 0.3 eV, the lowest energy that is looked at, so no onset is given. A clear window, in which it stays under 1 just above the plasmon, is looked for only where the plasmon lies under 5 eV.", "At 633 nm, by axis, ε is 3.4 + 32i at 29° from c, 15 + 19i at 43° from a and 17 + 23i along b. Depending on the polarisation, the reflectance runs from 48 to 59%, a contrast of 12 points by the unrounded values.", "The absorption of a small sphere of it in water has no strong, clear peak between 0.5 and 5 eV, but rises to 92 μm² per μm³ by 5 eV. The sphere's plasmon needs ε₁ near −3.5 and a small ε₂.", "From 2.10 eV to 3.01 eV, ε₁ is negative for one polarisation and positive for another, and that is the widest of several such stretches. But to count as hyperbolic it has to be larger in size than ε₂ in both, and no such range is 0.05 eV wide. Within that stretch it comes nearest at 2.71 eV, where ε is −6.1 + 23i at 25° from a and 6.1 + 22i at 39° from c."]}, "run_times": {"this_property": ["r²SCAN single point with independent-particle optics (9 atoms, 288 k-points, 144-point k-mesh for the optics, 135 bands, k·p interpolation between the k-points): 45 s on 16 vCPUs (AMD EPYC)."]}}